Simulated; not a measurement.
{"series": "Single impacts of Ar at 50 eV on bare monoclinic HfO₂(-111), at 55° from the normal", "what_changes": "the aim, and with it the azimuth", "about": "These values are gathered from the members' own records, and the series may have further members that aren't given here. A pair of members is compared in the methods that have both. The methods disagree on it if two put it in opposite orders, each by more than any stated margin, and it's otherwise too close to tell if one is within that margin. Signs are counted likewise. A percentage is null where the mean size is within the margin. Agreement between methods doesn't show that they're right.", "quantities": [{"quantity": "the share of its energy that the projectile takes away, in %", "methods_and_checks": ["Each value is from one trajectory of a neutral atom into a slab at rest, by Born–Oppenheimer dynamics in VASP in the functional that is named. It hasn't been checked against measurements. The periodic cells are small, which can change what leaves and the damage. Such cells were tested against much larger ones with Ar, on a learned potential. Where either cell lost an atom off its top, both lost as many in about 70%. The counts of broken bonds differed by 28% of their mean. Bonds are judged by distance."], "members": [{"member": "point 1 of an evenly scattered sequence", "note": "In r²SCAN: The Ar is reflected, and keeps 9.24 eV (18.5% of its energy). Knocked off the top: O. Once relaxed, the slab's remaining atoms are within 0.3 Å of their places, and no bond between them is broken or new.", "r²SCAN": 18.5}, {"member": "point 2 of an evenly scattered sequence", "note": "In r²SCAN: The Ar is reflected, and keeps 16.94 eV (33.9% of its energy). Nothing else leaves within 338 fs. Once relaxed, atoms of the slab that have moved by over 1 Å: 2 O (the deepest began 1.0 Å beneath the host's top), of which 1 took a like atom's place. The furthest move is 5.60 Å. Bonds between its remaining atoms that are broken: 4 Hf–O. New ones: 4 Hf–O (2.01 to 2.38 Å).", "r²SCAN": 33.9}]}, {"quantity": "the projectile's greatest depth beneath the host's highest atom, in Å", "methods_and_checks": ["Each value is from one trajectory of a neutral atom into a slab at rest, by Born–Oppenheimer dynamics in VASP in the functional that is named. It hasn't been checked against measurements."], "members": [{"member": "point 1 of an evenly scattered sequence", "r²SCAN": 0.01}, {"member": "point 2 of an evenly scattered sequence", "r²SCAN": 0.16}]}, {"quantity": "the greatest kinetic energy of any of the slab's atoms, in eV", "methods_and_checks": ["Each value is from one trajectory of a neutral atom into a slab at rest, by Born–Oppenheimer dynamics in VASP in the functional that is named. It hasn't been checked against measurements."], "members": [{"member": "point 1 of an evenly scattered sequence", "r²SCAN": 20.79}, {"member": "point 2 of an evenly scattered sequence", "r²SCAN": 9.54}]}, {"quantity": "the potential energy at the step with the greatest force on the projectile, in eV", "methods_and_checks": ["Single points in VASP on structures from one r²SCAN trajectory for each member, counted from the slab at rest and the projectile far away. All the methods share those structures, and what an impact leaves is partly chance, so their agreement doesn't make a jump between members a trend. No such energy has been checked against a measurement."], "members": [{"member": "point 1 of an evenly scattered sequence", "r²SCAN": 21.1, "r²SCAN+rVV10": 20.86, "PBEsol": 19.89, "RPBE": 21.96}, {"member": "point 2 of an evenly scattered sequence", "r²SCAN": 26.49, "r²SCAN+rVV10": 26.27, "PBEsol": 25.34, "RPBE": 27.38}], "agreement": {"margin": 0.2, "all methods": {"on_each_member's_sign": {"agree": 2, "disagree": 0}, "on_each_pair's_order": {"agree": 1, "disagree": 0}}, "r²SCAN+rVV10 against r²SCAN": {"on_each_member's_sign": {"agree": 2, "disagree": 0}, "on_each_pair's_order": {"agree": 1, "disagree": 0}, "mean_difference": -0.23, "mean_absolute_difference_as_percent_of_the_mean_size": 1.0, "mean_absolute_difference_in_changes_between_members_as_percent_of_their_mean_size": 0.4}, "PBEsol against r²SCAN": {"on_each_member's_sign": {"agree": 2, "disagree": 0}, "on_each_pair's_order": {"agree": 1, "disagree": 0}, "mean_difference": -1.18, "mean_absolute_difference_as_percent_of_the_mean_size": 5.0, "mean_absolute_difference_in_changes_between_members_as_percent_of_their_mean_size": 1.1}, "RPBE against r²SCAN": {"on_each_member's_sign": {"agree": 2, "disagree": 0}, "on_each_pair's_order": {"agree": 1, "disagree": 0}, "mean_difference": 0.875, "mean_absolute_difference_as_percent_of_the_mean_size": 3.7, "mean_absolute_difference_in_changes_between_members_as_percent_of_their_mean_size": 0.6}}}, {"quantity": "the lasting energy of the relaxed slab and of all that left it, in eV", "methods_and_checks": ["Single points in VASP on structures from one r²SCAN trajectory for each member, counted from the slab at rest and the projectile far away. All the methods share those structures, and what an impact leaves is partly chance, so their agreement doesn't make a jump between members a trend. No such energy has been checked against a measurement. The periodic cells are small, which can change what leaves and the damage. Such cells were tested against much larger ones with Ar, on a learned potential. Where either cell lost an atom off its top, both lost as many in about 70%. The counts of broken bonds differed by 28% of their mean. Bonds are judged by distance."], "members": [{"member": "point 1 of an evenly scattered sequence", "r²SCAN": 9.54, "r²SCAN+rVV10": 9.61, "PBEsol": 9.93, "RPBE": 9.12}, {"member": "point 2 of an evenly scattered sequence", "r²SCAN": 2.44, "r²SCAN+rVV10": 2.5, "PBEsol": 2.26, "RPBE": 2.02}], "agreement": {"margin": 0.3, "all methods": {"on_each_member's_sign": {"agree": 2, "disagree": 0}, "on_each_pair's_order": {"agree": 1, "disagree": 0}}, "r²SCAN+rVV10 against r²SCAN": {"on_each_member's_sign": {"agree": 2, "disagree": 0}, "on_each_pair's_order": {"agree": 1, "disagree": 0}, "mean_difference": 0.065, "mean_absolute_difference_as_percent_of_the_mean_size": 1.1, "mean_absolute_difference_in_changes_between_members_as_percent_of_their_mean_size": 0.1}, "PBEsol against r²SCAN": {"on_each_member's_sign": {"agree": 2, "disagree": 0}, "on_each_pair's_order": {"agree": 1, "disagree": 0}, "mean_difference": 0.105, "mean_absolute_difference_as_percent_of_the_mean_size": 4.8, "mean_absolute_difference_in_changes_between_members_as_percent_of_their_mean_size": 8.0}, "RPBE against r²SCAN": {"on_each_member's_sign": {"agree": 2, "disagree": 0}, "on_each_pair's_order": {"agree": 1, "disagree": 0}, "mean_difference": -0.42, "mean_absolute_difference_as_percent_of_the_mean_size": 7.0, "mean_absolute_difference_in_changes_between_members_as_percent_of_their_mean_size": 0.0}}}]}